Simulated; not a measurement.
{"formula": "Sn3N4", "space_group": "Fd-3m", "property": "an insulator's optical gap, which is its quasiparticle gap less the exciton's binding", "method": {"name": "G₀W₀ with the Wannier–Mott model, starting from the crystal as relaxed in r²SCAN", "program": "dft", "as_run": ["Optical gap by G₀W₀, with the Wannier–Mott model in place of the Bethe–Salpeter equation, in the DFT code, from r²SCAN's states on its structure from r²SCAN. Spin–orbit coupling, phonons and the ions' screening are left out."], "by_quantity": ["optical gap: G₀W₀ and the Wannier–Mott model, for the lowest exciton, which may be dark or indirect; with the binding by the Wannier–Mott model"], "in_general": "The lowest singlet exciton's binding energy is taken off G₀W₀'s gap from r²SCAN, which copper can make 1 eV too low. Spin–orbit coupling, phonons and the ions' screening are left out. The result missed 45 measured optical gaps above 3 eV by 0.4 eV on average, against HSE06's 0.8. It was 0.3 eV too high in d⁰ and f⁰ oxides under 5 eV, probably partly because our basis is incomplete, and averaged 0.3 too low above 5 eV. The DFT code calculates the quasiparticle levels and solves the equation. Our own scripts extrapolate both in k-points and basis, subtract the binding from the gap, and use the Wannier–Mott formula for an exciton that is too wide.", "caveats": ["No parameter was fitted to measurement, but r²SCAN is G₀W₀'s usual start here because it came nearest to measured gaps in tests, which may have included this crystal."]}, "notes": ["Optical gap by G₀W₀, with the Wannier–Mott model in place of the Bethe–Salpeter equation, in the DFT code, from r²SCAN's states on its structure from r²SCAN. Spin–orbit coupling, phonons and the ions' screening are left out."], "structure": {"origin_choice": 2, "cell": {"a": 9.037}, "sites": [["Sn", "8a", 0.125, 0.125, 0.125], ["Sn", "16d", 0.5, 0.5, 0.5], ["N", "32e", 0.259, 0.259, 0.259]], "relaxed_in": "r²SCAN", "starting_structure": "a calculated one from the Materials Project"}, "values": {"optical_gap_by_G₀W₀_and_the_Wannier–Mott_model_in_eV": "1.55 (with the binding by the Wannier–Mott model)", "energy_of_the_lowest_direct_exciton_by_G₀W₀_and_the_Wannier–Mott_model_in_eV": 1.55, "excess_of_the_least_direct_gap_over_the_band_gap_by_G₀W₀_before_the_exciton_in_eV": 0, "binding_energy_of_the_exciton_that_the_optical_gap_counts_in_eV": "0.03 (by the Wannier–Mott model)", "band_gap_by_G₀W₀_before_the_exciton_in_eV": 1.58, "is_found_to_have_a_dark_or_weak_lowest_exciton_with_no_bright_line_within_0.4_eV_(counted_as_no_if_its_brightness_isn't_calculated)": false}, "notes_on_the_results": {"notes": ["Band gap by G₀W₀: 1.58 eV, direct, at Γ. Other k-points, in another valley or along a flat band, lie so near an edge in energy that whether the gap is direct is too close to tell. Taken at face value, the valence band is 0.02 eV lower at L than at Γ.", "The bands' curvature at r²SCAN's least direct gap suggests an exciton with a radius of 38 Å, too wide for the equation's k-meshes, so the equation wasn't tried. The Wannier–Mott model stands in, with r²SCAN's masses and an electronic permittivity of 7.26 by perturbation theory. It gives a binding energy of 0.03 eV. The exciton's brightness isn't calculated.", "Optical gap: 1.55 eV, with a numerical error of about 0.06 eV.", "Spin–orbit coupling changes r²SCAN's gap by under 0.02 eV, which isn't included."], "on_the_method": {"caveats": ["The bands' curvature at r²SCAN's least direct gap suggests an exciton with a radius of 38 Å, too wide for the equation's k-meshes, so the equation wasn't tried. The Wannier–Mott model stands in, with r²SCAN's masses and an electronic permittivity of 7.26 by perturbation theory. It gives a binding energy of 0.03 eV."], "uncertainty_of_the_calculation": {"optical gap": "0.06 eV"}}}, "run_times": {"this_calculation": ["G₀W₀@r²SCAN quasiparticle energies with their ground state, 6 runs (14 atoms): from 5 s (4 k-points, 481 bands, 100 eV screening cutoff) to 37 s (4 k-points, 1,842 bands, 260 eV screening cutoff) on 4 vCPUs (AMD EPYC), summing to 1.7 min.", "r²SCAN single point with band energies, 2 runs (14 atoms): 4 s (5×5×5 k-mesh, bands at 7 k-points) and 8 s (6×6×6 k-mesh, bands at 53 k-points) on 4 vCPUs (AMD EPYC).", "r²SCAN DFPT permittivity and Born charges with their ground state (14 atoms, 6×6×6 k-mesh, 12×12×12 k-mesh for the field's response in a reduced basis): 1.9 min on 16 vCPUs (AMD EPYC).", "r²SCAN+SOC single point with band energies (14 atoms, 5×5×5 k-mesh, with a search for the band edges over many further k-points): 9 s on 16 vCPUs (Intel Xeon).", "Together these used 39 vCPU-minutes."]}}